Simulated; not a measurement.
{"series": "Capture at the levels of Al_Hf in monoclinic HfO₂", "what_changes": "the charge", "about": "These values are gathered from the members' own records, and the series may have further members that aren't given here. A pair of members is compared in the methods that have both. The methods disagree on it if two put it in opposite orders, each by more than any stated margin, and it's otherwise too close to tell if one is within that margin. Signs are counted likewise. A percentage is null where the mean size is within the margin. Agreement between methods doesn't show that they're right.", "quantities": [{"quantity": "the level above the valence band, in eV", "methods_and_checks": ["DFT, in supercells of 120 to 224 sites, with the screened hybrid HSE06, r²SCAN with 1/ε∞ of exact exchange (DD-r²SCAN), the middle-range hybrid HISS and plain r²SCAN. Each has its own band edges and its own curves, along the line between the two charges' minima. A small v is a vacancy. HSE06's levels passed their lab check, missing 55 measured ones, mostly in Si, Ge and GaN, by 0.13 eV on average (10% of the gap), while HISS's and r²SCAN's failed it. HSE06's differences within a host missed by 0.14 eV, nearly their own mean size, its only three in oxides were about 0.4 eV too shallow, and no gate oxide or silicon nitride was checked."], "members": [{"member": "(+1/0)", "note": "Its own record has further notes. It's outside the gap in r²SCAN. The search for starts, in HSE06 or r²SCAN, met a state well under its own lowest Al_Hf(+1), at this charge or another, in which the host had rearranged further or another defect had formed. That state wasn't taken as a start. The search for starts, in HSE06 or r²SCAN, met a state well under its own lowest Al_Hf(0), at this charge or another, in which the host had rearranged further or another defect had formed. That state wasn't taken as a start.", "HSE06": 0.5, "DD-r²SCAN": 0.97, "HISS": 0.96, "r²SCAN": -0.06}, {"member": "(0/-1)", "note": "Its own record has further notes. The search for starts, in HSE06 or r²SCAN, met a state well under its own lowest Al_Hf(0), at this charge or another, in which the host had rearranged further or another defect had formed. That state wasn't taken as a start.", "HSE06": 0.86, "DD-r²SCAN": 1.38, "HISS": 1.44, "r²SCAN": 0.2}], "agreement": {"margin": 0.03, "all methods": {"on_each_pair's_order": {"disagree": 0}}, "DD-r²SCAN against HSE06": {"on_each_member's_sign": {"agree": 2, "disagree": 0}, "on_each_pair's_order": {"disagree": 0}, "mean_difference": 0.495, "mean_absolute_difference_as_percent_of_the_mean_size": 72.8, "mean_absolute_difference_in_changes_between_members_as_percent_of_their_mean_size": 13.9}, "HISS against HSE06": {"on_each_member's_sign": {"agree": 2, "disagree": 0}, "on_each_pair's_order": {"disagree": 0}, "mean_difference": 0.52, "mean_absolute_difference_as_percent_of_the_mean_size": 76.5, "mean_absolute_difference_in_changes_between_members_as_percent_of_their_mean_size": 33.3}, "r²SCAN against HSE06": {"on_each_pair's_order": {"disagree": 0}, "mean_difference": -0.61, "mean_absolute_difference_as_percent_of_the_mean_size": 89.7, "mean_absolute_difference_in_changes_between_members_as_percent_of_their_mean_size": 27.8}}}, {"quantity": "the mean of the two charges' relaxation energies, in eV", "methods_and_checks": ["DFT, in supercells of 120 to 224 sites, with the screened hybrid HSE06, r²SCAN with 1/ε∞ of exact exchange (DD-r²SCAN), the middle-range hybrid HISS and plain r²SCAN. Each has its own band edges and its own curves, along the line between the two charges' minima. A small v is a vacancy. These missed their lab check: 20 in HSE06, mostly in GaN, were too large by 0.17 eV on average (53% of their mean), as an offset and not a factor, though changes within a host were good to 28%."], "members": [{"member": "(+1/0)", "note": "Its own record has further notes. HSE06's, DD-r²SCAN's and r²SCAN's rest on an extended curve.", "HSE06": 1.07, "DD-r²SCAN": 1.23, "HISS": 1.33, "r²SCAN": 0.6}, {"member": "(0/-1)", "note": "Its own record has further notes. HSE06's, DD-r²SCAN's and r²SCAN's rest on an extended curve.", "HSE06": 1.25, "DD-r²SCAN": 1.42, "HISS": 1.54}]}, {"quantity": "the classical barrier to capturing a hole, in eV, where the level is in the gap and the curves give one under 2.5", "methods_and_checks": ["DFT, in supercells of 120 to 224 sites, with the screened hybrid HSE06, r²SCAN with 1/ε∞ of exact exchange (DD-r²SCAN), the middle-range hybrid HISS and plain r²SCAN. Each has its own band edges and its own curves, along the line between the two charges' minima. A small v is a vacancy. These missed their lab check: half of 16 in HSE06 were 0.12 to 2.3 eV where the measured activation energy is under 0.09, so a high one doesn't show that the real capture is slow."], "members": [{"member": "(+1/0)", "note": "Its own record has further notes. HSE06's and DD-r²SCAN's rest on an extended curve.", "HSE06": 0.07, "DD-r²SCAN": 0.01, "HISS": 0.02}, {"member": "(0/-1)", "note": "Its own record has further notes. HSE06's, DD-r²SCAN's, HISS's and r²SCAN's rest on an extended curve.", "HSE06": 0.02, "DD-r²SCAN": 0.0, "HISS": 0.0}]}]}